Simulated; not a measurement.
{"formula": "LaCu2", "space_group": "P6/mmm", "property": "formation and cohesive energy", "units": {"formation energy": "eV per atom", "cohesive energy": "eV per atom"}, "notes": ["The measured volume is a single paper's, mostly at room temperature, and other papers' can differ from it by 1 or 2%.", "These energies are for 0 K, without zero-point motion, and without spin–orbit coupling unless their method names it.", "The starting structure is a measured one from the Crystallography Open Database, with 3 atoms in the primitive cell.", "A method without structure_from relaxed the crystal itself. Its time sums all of its runs on this crystal, with any search of magnetic orders. A method with structure_from starts from that ground state, whose runs its time leaves out, and so does one with relaxed_again_from, which then relaxes the crystal by its own method. Runs on elements and free atoms, which many crystals share, are mostly left out too. Machines differ, so like runs' times can differ severalfold. K-points are counted before symmetry."], "calculated": {"learned potentials": [{"method": "MACE-MPA-0 (a learned potential that was trained on PBE), at its own relaxed structure and not DFT's", "program": "UPET 0.3.1; MACE 0.3.16; ASE 3.30", "values": {"formation energy": -0.226}, "vCPU_hours": 0.73, "longest_run": "The learned potentials MACE-MPA-0, PET-MAD, PET-OMat and PET-OMATPES, relaxation in each (45 atoms): 59 s on 4 vCPUs (AMD EPYC)", "time_is_shared_with": ["PET-MAD", "PET-OMATPES", "PET-OMat"]}, {"method": "PET-MAD (a learned potential that was trained on r²SCAN), at its own relaxed structure and not DFT's", "program": "UPET 0.3.1; MACE 0.3.16; ASE 3.30", "values": {"formation energy": -0.198}, "vCPU_hours": 0.73, "longest_run": "The learned potentials MACE-MPA-0, PET-MAD, PET-OMat and PET-OMATPES, relaxation in each (45 atoms): 59 s on 4 vCPUs (AMD EPYC)", "time_is_shared_with": ["PET-OMATPES", "PET-OMat", "MACE-MPA-0"]}, {"method": "PET-OMat (a learned potential that was trained on PBE), at its own relaxed structure and not DFT's", "program": "UPET 0.3.1; MACE 0.3.16; ASE 3.30", "values": {"formation energy": -0.225}, "vCPU_hours": 0.73, "longest_run": "The learned potentials MACE-MPA-0, PET-MAD, PET-OMat and PET-OMATPES, relaxation in each (45 atoms): 59 s on 4 vCPUs (AMD EPYC)", "time_is_shared_with": ["PET-MAD", "PET-OMATPES", "MACE-MPA-0"]}, {"method": "PET-OMATPES (a learned potential that was trained on r²SCAN), at its own relaxed structure and not DFT's", "program": "UPET 0.3.1; MACE 0.3.16; ASE 3.30", "values": {"formation energy": -0.206}, "vCPU_hours": 0.73, "longest_run": "The learned potentials MACE-MPA-0, PET-MAD, PET-OMat and PET-OMATPES, relaxation in each (45 atoms): 59 s on 4 vCPUs (AMD EPYC)", "time_is_shared_with": ["PET-MAD", "PET-OMat", "MACE-MPA-0"]}], "the local density approximation": [{"method": "LDA", "program": "our DFT code", "notes": ["Its PAW files were made for PBE, and in tests two programs' LDA formation energies typically differed by 0.01 eV per atom, and by 0.02 in oxides."], "values": {"formation energy": -0.152}, "volume_above_measured_percent": -8.2, "vCPU_hours": 0.28, "longest_run": "Our DFT code, LDA single point (6 atoms, 500 k-points, spin-polarised, light settings): 54 s on 4 vCPUs (Intel Xeon)"}], "GGAs": [{"method": "AM05", "program": "VASP 6.6.1", "values": {"formation energy": -0.146}, "volume_above_measured_percent": -4.4}, {"method": "BLYP", "program": "our DFT code", "values": {"formation energy": -0.363}, "volume_above_measured_percent": 7.0, "vCPU_hours": 0.22, "longest_run": "Our DFT code, BLYP relaxation (3 atoms, 3,825 k-points, 5 steps): 42 s on 4 vCPUs (Intel Xeon)"}, {"method": "PBE", "program": "VASP 6.6.1", "values": {"formation energy": -0.224}, "volume_above_measured_percent": 0.9}, {"method": "PBE", "program": "our DFT code", "values": {"formation energy": -0.221}, "volume_above_measured_percent": 0.8, "vCPU_hours": 0.23, "longest_run": "Our DFT code, PBE relaxation (3 atoms, 3,825 k-points, 5 steps): 65 s on 4 vCPUs (Intel Xeon)"}, {"method": "PBEsol", "program": "our DFT code", "values": {"formation energy": -0.164}, "volume_above_measured_percent": -4.8, "vCPU_hours": 0.25, "longest_run": "Our DFT code, PBEsol relaxation (3 atoms, 4,608 k-points, 4 steps): 62 s on 4 vCPUs (Intel Xeon)"}, {"method": "PBEsol", "program": "VASP 6.6.1", "values": {"formation energy": -0.167}, "volume_above_measured_percent": -4.7}, {"method": "revPBE", "program": "our DFT code", "values": {"formation energy": -0.233}, "volume_above_measured_percent": 3.6, "vCPU_hours": 0.24, "longest_run": "Our DFT code, revPBE relaxation (3 atoms, 3,825 k-points, 5 steps): 65 s on 4 vCPUs (Intel Xeon)"}, {"method": "RPBE", "program": "our DFT code", "values": {"formation energy": -0.239}, "volume_above_measured_percent": 4.6, "vCPU_hours": 0.22, "longest_run": "Our DFT code, RPBE relaxation (3 atoms, 3,825 k-points, 5 steps): 40 s on 4 vCPUs (Intel Xeon)"}], "GGAs with dispersion forces": [{"method": "BEEF-vdW", "program": "VASP 6.6.1", "values": {"formation energy": -0.26}, "volume_above_measured_percent": 3.3}, {"method": "optB86b-vdW", "program": "VASP 6.6.1", "values": {"formation energy": -0.227}, "volume_above_measured_percent": -2.2}, {"method": "optB88-vdW", "program": "VASP 6.6.1", "values": {"formation energy": -0.283}, "volume_above_measured_percent": 0.0}, {"method": "PBE+D3", "program": "our DFT code", "values": {"formation energy": -0.141}, "volume_above_measured_percent": -4.6, "vCPU_hours": 0.2, "longest_run": "Our DFT code, PBE+D3 relaxation (3 atoms, 4,608 k-points, 5 steps): 40 s on 4 vCPUs (Intel Xeon)"}, {"method": "rev-vdW-DF2", "program": "VASP 6.6.1", "values": {"formation energy": -0.242}, "volume_above_measured_percent": -1.5}, {"method": "revPBE+D3", "program": "our DFT code", "values": {"formation energy": -0.06}, "volume_above_measured_percent": -7.0, "vCPU_hours": 0.27, "longest_run": "Our DFT code, revPBE+D3 relaxation (3 atoms, 4,608 k-points, 6 steps): 76 s on 4 vCPUs (Intel Xeon)"}, {"method": "rVV10", "program": "VASP 6.6.1", "values": {"formation energy": -0.257}, "volume_above_measured_percent": 2.4}, {"method": "vdW-DF-cx", "program": "VASP 6.6.1", "values": {"formation energy": -0.199}, "volume_above_measured_percent": -4.0}, {"method": "vdW-DF2", "program": "VASP 6.6.1", "values": {"formation energy": -0.404}, "volume_above_measured_percent": 10.3}, {"method": "vdW-DF3-opt2", "program": "VASP 6.6.1", "values": {"formation energy": -0.241}, "volume_above_measured_percent": -2.1}, {"method": "BEEF-vdW, with its ensemble's spread", "program": "VASP 6.6.1", "relaxed_again_from": "r²SCAN", "uncertainty_of_the_calculation": {"formation energy": 0.09}, "values": {"formation energy": -0.26}}], "meta-GGAs": [{"method": "LAK", "program": "VASP 6.6.1", "values": {"formation energy": -0.171}, "volume_above_measured_percent": 6.1, "notes_on_the_results": {"notes": ["Its formation energy is from double hcp La (space group P6_3/mmc, antiferromagnetic in LAK, unlike the real metal) and fcc Cu (space group Fm-3m)."]}}, {"method": "MS2", "program": "VASP 6.6.1", "values": {"formation energy": -0.162}, "volume_above_measured_percent": -3.5}, {"method": "revTPSS", "program": "VASP 6.6.1", "notes": ["In our tests this functional took one or more elements, which it isn't run on, to energies that seem too low by over 0.1 eV per atom. A compound could do the same."], "values": {"formation energy": -0.109}, "volume_above_measured_percent": -4.1}, {"method": "r²SCAN", "program": "our DFT code", "values": {"formation energy": -0.195, "cohesive energy": 4.1}, "volume_above_measured_percent": -0.8, "vCPU_hours": 0.26, "longest_run": "Our DFT code, r²SCAN relaxation (3 atoms, 810 k-points, 5 steps): 33 s on 4 vCPUs (Intel Xeon)"}, {"method": "r²SCAN", "program": "VASP 6.6.1", "values": {"formation energy": -0.197, "cohesive energy": 4.1}, "volume_above_measured_percent": -0.9}, {"method": "r²SCAN", "program": "ABINIT 10.8.3", "values": {"formation energy": -0.193}, "volume_above_measured_percent": -0.5}, {"method": "r²SCAN+D3", "program": "our DFT code", "values": {"formation energy": -0.156}, "volume_above_measured_percent": -3.4, "vCPU_hours": 0.3, "longest_run": "Our DFT code, r²SCAN+D3 single point (6 atoms, 288 k-points, spin-polarised, light settings): 39 s on 4 vCPUs (Intel Xeon)"}, {"method": "r²SCAN+D4", "program": "our DFT code", "values": {"formation energy": -0.163}, "volume_above_measured_percent": -2.2, "vCPU_hours": 0.3, "longest_run": "Our DFT code, r²SCAN+D4 single point (6 atoms, 384 k-points, spin-polarised, light settings): 42 s on 4 vCPUs (Intel Xeon)"}, {"method": "r²SCAN+rVV10", "program": "our DFT code", "values": {"formation energy": -0.175, "cohesive energy": 4.34}, "volume_above_measured_percent": -2.6, "vCPU_hours": 0.44, "longest_run": "Our DFT code, r²SCAN+rVV10 single point (6 atoms, 384 k-points, spin-polarised, light settings): 86 s on 4 vCPUs (Intel Xeon)"}, {"method": "SCAN", "program": "VASP 6.6.1", "values": {"formation energy": -0.228}, "volume_above_measured_percent": -2.1}], "hybrid functionals": [{"method": "B3LYP", "program": "our DFT code", "values": {"formation energy": -0.331}, "volume_above_measured_percent": 6.2, "vCPU_hours": 0.64, "longest_run": "Our DFT code, B3LYP relaxation (3 atoms, 392 k-points, 5 steps): 83 s on 16 vCPUs (AMD EPYC)"}, {"method": "HSE06", "program": "our DFT code", "values": {"formation energy": -0.204}, "volume_above_measured_percent": 1.9, "vCPU_hours": 0.85, "longest_run": "Our DFT code, HSE06 relaxation (3 atoms, 392 k-points, 5 steps): 2.2 min on 16 vCPUs (AMD EPYC)"}, {"method": "HSE06+D3", "program": "our DFT code", "values": {"formation energy": -0.135}, "volume_above_measured_percent": -6.3, "vCPU_hours": 0.9, "longest_run": "Our DFT code, HSE06+D3 relaxation (3 atoms, 8×8×8 k-mesh, 6 steps): 1.7 min on 16 vCPUs (AMD EPYC)"}, {"method": "HSEsol", "program": "our DFT code", "values": {"formation energy": -0.175}, "volume_above_measured_percent": -2.2, "vCPU_hours": 1.1, "longest_run": "Our DFT code, HSEsol relaxation (3 atoms, 392 k-points, 5 steps): 3.2 min on 16 vCPUs (AMD EPYC)"}, {"method": "PBE0", "program": "our DFT code", "values": {"formation energy": -0.206}, "volume_above_measured_percent": 1.8, "vCPU_hours": 0.55, "longest_run": "Our DFT code, PBE0 relaxation (3 atoms, 392 k-points, 4 steps): 62 s on 16 vCPUs (AMD EPYC)"}, {"method": "r²SCAN0", "program": "our DFT code", "values": {"formation energy": -0.194}, "volume_above_measured_percent": 0.9, "vCPU_hours": 1.5, "longest_run": "Our DFT code, r²SCAN0 relaxation (3 atoms, 392 k-points, 4 steps): 4.7 min on 16 vCPUs (AMD EPYC)"}, {"method": "r²SCANh", "program": "our DFT code", "values": {"formation energy": -0.196}, "volume_above_measured_percent": -0.3, "vCPU_hours": 0.66, "longest_run": "Our DFT code, r²SCANh relaxation (3 atoms, 392 k-points, 4 steps): 88 s on 16 vCPUs (AMD EPYC)"}], "the RPA": [{"method": "RPA", "program": "VASP 6.6.1", "structure_from": "r²SCAN", "uncertainty_of_the_calculation": {"formation energy": 0.03}, "notes": ["The RPA's orbitals, r²SCAN's and not PBEsol's, were chosen here partly because they matched measured energies and volumes slightly better, in tests that may have included this crystal."], "values": {"formation energy": -0.19}}]}, "without_a_value": [{"methods": ["r²SCAN-L in VASP"], "why": "Our set-up doesn't run it."}, {"methods": ["OFR2 in VASP"], "why": "Our set-up doesn't run it."}, {"methods": ["AFQMC on cohesion, on r²SCAN in our DFT code"], "why": "Our set-up doesn't run it: AFQMC isn't set up for La, for want of an atomic dataset with which its Hartree–Fock and RPA parts are known to be sound."}, {"methods": ["diffusion Monte Carlo on cohesion, on r²SCAN in our DFT code"], "why": "Our set-up doesn't run it: As it's set up here, diffusion Monte Carlo takes only an insulator without moments, and this crystal isn't one."}]}